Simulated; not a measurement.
{"formula": "C15H13MnN2O4", "space_group": "P-1", "property": "band gap", "method": {"name": "HSE06, without phonons or spin–orbit coupling, but for the values that name the coupling", "program": "dft", "known_error": ""}, "notes": ["Coordinates of k are in the reciprocal axes of the conventional cell."], "values": {"band_gap_eV": 3.12, "gap_type": "indirect", "valence_top_at": "zone-boundary point k = (0, 0.5, 0.5)", "conduction_bottom_at": "zone-boundary point k = (0.5, 0, 0.5)", "least_direct_gap_eV": 3.15, "least_direct_gap_at": "zone-boundary point k = (0, 0.5, 0.5)", "band_gap_with_spin_orbit_eV": 3.12}, "structure": {"cell": {"a": 6.725, "b": 8.151, "c": 14.07, "alpha": 74.24, "beta": 82.62, "gamma": 68.54}, "sites": [["N", "2i", 0.0774, 0.3884, 0.3464], ["N", "2i", 0.3425, 0.4591, 0.2062], ["H", "2i", 0.0346, 0.7927, 0.7941], ["H", "2i", -0.0128, 0.4261, 0.1658], ["H", "2i", 0.0166, 0.8047, 0.5492], ["H", "2i", 0.1031, 0.5982, 0.9988], ["H", "2i", 0.0772, 0.831, 0.948], ["H", "2i", 0.0946, 0.2276, 0.9518], ["H", "2i", 0.0626, 0.8998, 0.199], ["H", "2i", 0.1474, 0.1574, 0.6867], ["H", "2i", 0.3174, 0.5848, 0.4808], ["H", "2i", 0.3894, 0.2498, 0.5519], ["H", "2i", 0.3358, 0.9414, 0.0686], ["H", "2i", 0.3859, 0.3351, 0.9739], ["H", "2i", 0.3924, 0.6388, 0.8809], ["Mn", "2i", 0.317, 0.2163, 0.2798], ["C", "2i", 0.0113, 0.2619, 0.0195], ["C", "2i", 0.0409, 0.5683, 0.3079], ["C", "2i", 0.0517, 0.6605, 0.5794], ["C", "2i", 0.0795, 0.2794, 0.1772], ["C", "2i", 0.1256, 0.2993, 0.6564], ["C", "2i", 0.1915, 0.6082, 0.2289], ["C", "2i", 0.1859, 0.7831, 0.18], ["C", "2i", 0.2214, 0.5355, 0.5415], ["C", "2i", 0.2597, 0.3512, 0.5807], ["C", "2i", 0.2463, 0.0232, 0.338], ["C", "2i", 0.3381, 0.8062, 0.1066], ["C", "2i", 0.4822, 0.8431, 0.6316], ["C", "2i", 0.4937, 0.9061, 0.7985], ["C", "2i", 0.4895, 0.4832, 0.1351], ["C", "2i", 0.5067, 0.3472, 0.9162], ["O", "2i", 0.1672, 0.2421, 0.0842], ["O", "2i", 0.1944, 0.8986, 0.3738], ["O", "2i", 0.3468, 0.8985, 0.5756], ["O", "2i", 0.369, 0.9841, 0.8503]], "relaxed_in": "r²SCAN+rVV10", "starting_structure": "a measured one from the Crystallography Open Database"}, "ground_state": {"method": "r²SCAN+rVV10", "program": "dft", "energy_above_hull_meV_per_atom": 277, "band_gap_eV": 2.26, "magnetic_order": "none"}, "notes_on_the_results": {"notes": ["Spin–orbit coupling doesn't change the gap in r²SCAN on this structure, and so is taken not to change HSE06's.", "The remaining notes are on the crystal's structure and ground state.", "Its volume ends 8% smaller than in the measured structure from which it began. The calculation leaves out thermal and zero-point expansion."]}, "run_times": {"this_property": ["HSE06 single point with band energies (70 atoms, 18 k-points, bands at 6 k-points): 77 s on 32 vCPUs (AMD EPYC).", "r²SCAN single point, 2 runs (70 atoms): 9 s (18 k-points) and 22 s (72 k-points) on 16 vCPUs (AMD EPYC).", "r²SCAN single point with band energies, 2 runs (70 atoms, 18 k-points): 26 s (bands at 95 k-points) and 26 s (bands at 45 k-points) on 16 vCPUs (AMD EPYC).", "r²SCAN+SOC single point with band energies (70 atoms, 18 k-points, with a search for the band edges over many further k-points): 27 s on 16 vCPUs (AMD EPYC).", "Together these used 70 vCPU-minutes.", "Of these, the runs added for a study of the band edges with spin–orbit coupling (methods run: r²SCAN, r²SCAN+SOC) used 29 vCPU-minutes.", "A calculation may also rest on runs that weren't added for it."]}}